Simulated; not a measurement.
{"formula": "SrMg2Sn2", "space_group": "P4/nmm", "property": "relaxed structure and formation energy", "method": {"name": "r²SCAN", "program": "dft", "known_error": "On alloys and other crystals with few anions or none in our tests, it missed measured formation enthalpies by 0.05 eV per atom and volumes by 1.5% on average. Its competing phases and elements may have used any of our builds. Put on one zero, their energies agreed within 0.13 meV per atom in nine of ten, but about one magnetic run in fifty ended in another state."}, "notes": ["A learned potential took the relaxation's first steps, and DFT finished it. No distortion of lower symmetry was looked for, except any that an order of spins or orbitals brings, so the crystal may be unstable against one.", "The values with spin–orbit coupling rest on a further run, with no atom moved. All the others leave it out.", "The hull is built from a list of measured and predicted phases of these elements, in the same method. Most of those were relaxed by a learned potential and then loosely by DFT, which in a few left the potential's cell as it was.", "The states at the Fermi level are averaged over about 0.1 eV.", "A label such as Sr1 counts that element's sites, in the structure's order.", "The formation energy is relative to fcc Sr (ferromagnetic in r²SCAN, unlike the real metal; the moments lower that metal by about 8 meV per Sr atom), hcp Mg and grey Sn.", "r²SCAN puts grey tin, the reference for Sn, about 0.1 eV per atom too far below white tin, the metal (against the real difference in Mehl et al., arXiv:2010.07168). So a metal's formation energy can be about 0.1 eV too high for each Sn atom, as our fit to measured intermetallics also finds, with a wide scatter. That changes its energy above the hull only where elemental Sn is a competing phase."], "structure": {"origin_choice": 2, "cell": {"a": 4.797, "c": 24.381}, "sites": [["Sr", "2c", 0.25, 0.25, 0.1292], ["Sr", "2c", 0.25, 0.25, 0.6186], ["Mg", "2a", 0.75, 0.25, 0], ["Mg", "2c", 0.25, 0.25, 0.4336], ["Mg", "4f", 0.75, 0.25, 0.2533], ["Sn", "2b", 0.75, 0.25, 0.5], ["Sn", "2c", 0.25, 0.25, 0.3205], ["Sn", "2c", 0.25, 0.25, 0.8154], ["Sn", "2c", 0.25, 0.25, 0.9327]], "relaxed_in": "r²SCAN", "before_relaxation": {"source": "a guess, made by putting other elements into another crystal's structure, and relaxing or resizing it with learned potentials", "space_group": "P4/nmm", "origin_choice": 2, "cell": {"a": 4.81, "c": 24.167}, "sites": [["Sr", "2c", 0.25, 0.25, 0.1285], ["Sr", "2c", 0.25, 0.25, 0.6194], ["Mg", "2a", 0.75, 0.25, 0], ["Mg", "2c", 0.25, 0.25, 0.4337], ["Mg", "4f", 0.75, 0.25, 0.2536], ["Sn", "2b", 0.75, 0.25, 0.5], ["Sn", "2c", 0.25, 0.25, 0.3209], ["Sn", "2c", 0.25, 0.25, 0.8145], ["Sn", "2c", 0.25, 0.25, 0.9328]]}}, "values": {"formation_energy_eV_per_atom": -0.502, "energy_above_hull_meV_per_atom": 0, "cohesive_energy_eV_per_atom": 2.85, "band_gap_eV": 0.0, "states_at_fermi_level_per_eV_per_atom": 0.18, "unenhanced_sommerfeld_coefficient_mJ_per_K2_per_mol_of_atoms": 0.43, "density_g_per_cm3": 4.42, "volume_Å3_per_atom": 28.05, "magnetic_order": "none", "formation_energy_with_spin_orbit_eV_per_atom": -0.503, "band_gap_with_spin_orbit_eV": 0.0, "states_at_fermi_level_with_spin_orbit_per_eV_per_atom": 0.18, "dimensions_of_bonding": 3, "is_polar": false, "nearest_neighbours_Å": {"Mg–Sn": 2.76, "Sn–Sn": 2.86, "Sr–Mg": 3.62, "Sr–Sn": 3.65}, "neighbours": {"Sr1": "8 Sn (4 at 3.65 and 4 at 3.71 Å) and 8 Mg (4 at 3.86 and 4 at 3.96 Å)", "Sr2": "8 Mg (4 at 3.62 and 4 at 3.94 Å) and 8 Sn (4 at 3.70 and 4 at 3.76 Å)", "Mg1 and Mg3": "4 Sn at 2.90 to 2.93 Å, 4 Mg at 3.39 Å and 4 Sr at 3.86 to 3.96 Å", "Mg2": "5 Sn (1 at 2.76 and 4 at 2.89 Å) and 4 Sr at 3.62 Å", "Sn1": "4 Mg at 2.89 Å, 4 Sn at 3.39 Å and 4 Sr at 3.76 Å [distorted cuboctahedron]", "Sn2": "5 Mg (1 at 2.76 and 4 at 2.90 Å) and 4 Sr at 3.70 Å", "Sn3 and Sn4": "1 Sn at 2.86 Å, 4 Mg at 2.91 to 2.93 Å and 4 Sr at 3.65 to 3.71 Å"}, "lowest_mixture_of_other_formulas": [{"formula": "SrMg4Sn3", "space_group": "P4/mmm", "share_of_atoms": 0.533, "formation_energy_eV_per_atom": -0.411, "structure_is_from": "OQMD"}, {"formula": "Sr3Mg4Sn4", "space_group": "Immm", "share_of_atoms": 0.367, "formation_energy_eV_per_atom": -0.601, "structure_is_from": "Alexandria"}, {"formula": "SrSn2", "space_group": "P6_3mc", "share_of_atoms": 0.1, "formation_energy_eV_per_atom": -0.604, "structure_is_by_analogy": true}], "energy_above_that_mixture_meV_per_atom": -1}, "notes_on_the_results": {"notes": ["Another structure of this formula, one from OQMD in space group I4/mmm, lies 4 meV per atom below the crystal, which counts as a tie, and has nearly the same volume.", "The relaxed crystal is itself among the listed phases, one built by analogy with a form of BaMg₂Sn₂.", "No moments survive from a start with parallel spins.", "It has no gap, as the valence and conduction bands overlap, by at least 0.59 eV.", "With spin–orbit coupling it has no gap, as the valence and conduction bands overlap by at least 0.61 eV. Without it there is none, as they overlap by at least 0.59 eV. The two overlaps come from different k-points, so a change in them needn't all be the coupling's."]}, "run_times": {"relaxation_and_ground_state": ["The learned potential PET-MAD, first guess at the structure, which DFT may not use (20 atoms): 12 s on 4 vCPUs (AMD EPYC).", "r²SCAN single point, 2 runs (20 atoms): 11 s (64 k-points, light settings) and 27 s (25 k-points, spin-polarised) on 4 vCPUs.", "r²SCAN single point, 2 runs (20 atoms): 8 s (64 k-points, spin-polarised, light settings) and 9 s (162 k-points) on 16 vCPUs (AMD EPYC).", "r²SCAN relaxation (20 atoms, 64 k-points, 5 steps): 11 s on 16 vCPUs (AMD EPYC).", "r²SCAN single point with band energies, 4 runs (20 atoms, 98 k-points): from 9 s (bands at 15 k-points) to 38 s (bands at 163 k-points) on 16 vCPUs, summing to 79 s.", "r²SCAN single point with density of states (20 atoms, 36 k-points, 288-point k-mesh for the density of states): 12 s on 16 vCPUs (AMD EPYC).", "r²SCAN+SOC single point with density of states (20 atoms, 36 k-points, 288-point k-mesh for the density of states): 35 s on 16 vCPUs (AMD EPYC).", "r²SCAN+SOC single point with band energies (20 atoms, 36 k-points, bands at 12 k-points): 20 s on 16 vCPUs (AMD EPYC).", "Together these used 50 vCPU-minutes."]}}